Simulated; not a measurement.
{"series": "On surfaces of AlF₃, a metal atom takes 3 C₂H₅ in exchange for the surface's halide", "what_changes": "the face or the site", "about": "These values are gathered from the members' own records, and the series may have further members that aren't given here. A pair of members is compared in the methods that have both. The methods disagree on it if two put it in opposite orders, each by more than any stated margin, and it's otherwise too close to tell if one is within that margin. Signs are counted likewise. A percentage is null where the mean size is within the margin. Agreement between methods doesn't show that they're right.", "quantities": [{"quantity": "the energy to take up the last ligand from its acid, in eV", "methods_and_checks": ["A model of a step in thermal atomic layer etching. Materials and reagents are varied systematically, so this pair needn't be a known or workable etch. Each value is the energy of its equation's right side less the left, so a large positive one is a very unfavourable step. What isn't in square brackets is a gas. Each gas is the one written molecule, though some would condense or form dimers, as those of Al and Ga do strongly. Plane-wave PAW DFT, with no zero-point terms. Learned potentials proposed the structures, r²SCAN+rVV10 converged them, and any other method is a single point on those. RPBE has no dispersion term, so can put a state that dispersion binds, as it does a large adsorbed molecule, far too high. This sort missed our check against the temperatures at which chlorosilanes and TiCl₄ begin to etch fluoride powders, which tests only an order. Over 17 cases, the energy of an atom's whole removal from one flat face in r²SCAN+rVV10 put 28 of 38 like pairs (74%) in the measured order, where the mark was 75% and chance gives 50%. Those cases rest on seven slabs, and no other ligand or sort of surface was tested. With two or more ligands on the atom, one search alone can miss a far lower form. "], "members": [{"member": "amorphous AlF₃", "note": "No reliable value was found."}, {"member": "α-AlF₃(01-12) at its fivefold site", "note": "No reliable value was found."}, {"member": "α-AlF₃(01-12) at its sixfold site", "note": "No reliable value was found."}, {"member": "α-AlF₃(01-12) with one added AlF₃ unit", "note": "[Al with 2 C₂H₅] + C₂H₆ → [Al with 3 C₂H₅] + HF. With 2 C₂H₅, the Al atom has moved 2.3 Å from its site. With 3 C₂H₅, the Al atom has moved 2.3 Å from its site, and is already partly removed. By DFT, the surface with 3 C₂H₅ on its Al atom and 3 F fewer is metastable by about 0.8 eV.", "r²SCAN+rVV10": 3.04, "HSE06-D3(BJ)": 2.83, "rev-vdW-DF2": 2.85, "RPBE": 3.06, "ωB97M-V": 2.95}, {"member": "α-AlF₃(11-20)", "note": "[Al with 2 C₂H₅] + C₂H₆ → [Al with 3 C₂H₅] + HF. By a learned potential, the surface with 3 C₂H₅ on its Al atom and 3 F fewer is metastable by about 1.8 eV.", "r²SCAN+rVV10": 2.71, "HSE06-D3(BJ)": 2.56, "rev-vdW-DF2": 2.58, "RPBE": 2.84, "ωB97M-V": 2.62}], "agreement": {"margin": 0.03, "all methods but RPBE": {"on_each_member's_sign": {"agree": 2, "disagree": 0}, "on_each_pair's_order": {"agree": 1, "disagree": 0}}, "all methods": {"on_each_member's_sign": {"agree": 2, "disagree": 0}, "on_each_pair's_order": {"agree": 1, "disagree": 0}}, "HSE06-D3(BJ) against r²SCAN+rVV10": {"on_each_member's_sign": {"agree": 2, "disagree": 0}, "on_each_pair's_order": {"agree": 1, "disagree": 0}, "mean_difference": -0.18, "mean_absolute_difference_as_percent_of_the_mean_size": 6.3, "mean_absolute_difference_in_changes_between_members_as_percent_of_their_mean_size": 18.2}, "rev-vdW-DF2 against r²SCAN+rVV10": {"on_each_member's_sign": {"agree": 2, "disagree": 0}, "on_each_pair's_order": {"agree": 1, "disagree": 0}, "mean_difference": -0.16, "mean_absolute_difference_as_percent_of_the_mean_size": 5.6, "mean_absolute_difference_in_changes_between_members_as_percent_of_their_mean_size": 18.2}, "ωB97M-V against r²SCAN+rVV10": {"on_each_member's_sign": {"agree": 2, "disagree": 0}, "on_each_pair's_order": {"agree": 1, "disagree": 0}, "mean_difference": -0.09, "mean_absolute_difference_as_percent_of_the_mean_size": 3.1, "mean_absolute_difference_in_changes_between_members_as_percent_of_their_mean_size": 0.0}, "RPBE against r²SCAN+rVV10": {"on_each_member's_sign": {"agree": 2, "disagree": 0}, "on_each_pair's_order": {"agree": 1, "disagree": 0}, "mean_difference": 0.075, "mean_absolute_difference_as_percent_of_the_mean_size": 2.6, "mean_absolute_difference_in_changes_between_members_as_percent_of_their_mean_size": 33.3}}}, {"quantity": "the energy for the atom to leave with its ligands, in eV", "methods_and_checks": ["A model of a step in thermal atomic layer etching. Materials and reagents are varied systematically, so this pair needn't be a known or workable etch. Each value is the energy of its equation's right side less the left, so a large positive one is a very unfavourable step. What isn't in square brackets is a gas. Each gas is the one written molecule, though some would condense or form dimers, as those of Al and Ga do strongly. Plane-wave PAW DFT, with no zero-point terms. Learned potentials proposed the structures, r²SCAN+rVV10 converged them, and any other method is a single point on those. RPBE has no dispersion term, so can put a state that dispersion binds, as it does a large adsorbed molecule, far too high. This sort missed our check against the temperatures at which chlorosilanes and TiCl₄ begin to etch fluoride powders, which tests only an order. Over 17 cases, the energy of an atom's whole removal from one flat face in r²SCAN+rVV10 put 28 of 38 like pairs (74%) in the measured order, where the mark was 75% and chance gives 50%. Those cases rest on seven slabs, and no other ligand or sort of surface was tested. With two or more ligands on the atom, one search alone can miss a far lower form. "], "members": [{"member": "amorphous AlF₃", "note": "[Al with 3 C₂H₅] → [vacancy] + Al(C₂H₅)₃. With 3 C₂H₅, a ligand is mainly bonded to a neighbouring Al atom. By a learned potential, the surface with 3 C₂H₅ on its Al atom and 3 F fewer is metastable by about 0.8 eV. Its own record lists a doubt.", "r²SCAN+rVV10": 2.49, "HSE06-D3(BJ)": 2.12, "rev-vdW-DF2": 1.85, "ωB97M-V": 2.39}, {"member": "α-AlF₃(01-12) at its fivefold site", "note": "[Al with 3 C₂H₅] → [vacancy] + Al(C₂H₅)₃. With 3 C₂H₅, the Al atom has moved 5.0 Å from its site, and is already partly removed. With 3 C₂H₅, a ligand is mainly bonded to a neighbouring Al atom. By a learned potential, the surface with 3 C₂H₅ on its Al atom and 3 F fewer is metastable by about 0.3 eV. In r²SCAN+rVV10 the vacancy can heal by 0.7 eV.", "r²SCAN+rVV10": 2.57, "HSE06-D3(BJ)": 2.45, "rev-vdW-DF2": 2.22, "RPBE": 1.0, "ωB97M-V": 2.52}, {"member": "α-AlF₃(01-12) at its sixfold site", "note": "No reliable value was found."}, {"member": "α-AlF₃(01-12) with one added AlF₃ unit", "note": "[Al with 3 C₂H₅] → [vacancy] + Al(C₂H₅)₃. With 3 C₂H₅, the Al atom has moved 2.3 Å from its site, and is already partly removed. By DFT, the surface with 3 C₂H₅ on its Al atom and 3 F fewer is metastable by about 0.8 eV.", "r²SCAN+rVV10": 2.32, "HSE06-D3(BJ)": 2.15, "rev-vdW-DF2": 1.92, "RPBE": 0.38, "ωB97M-V": 2.23}, {"member": "α-AlF₃(11-20)", "note": "[Al with 3 C₂H₅] → [vacancy] + Al(C₂H₅)₃. By a learned potential, the surface with 3 C₂H₅ on its Al atom and 3 F fewer is metastable by about 1.8 eV. In r²SCAN+rVV10 the vacancy can heal by 0.9 eV.", "r²SCAN+rVV10": 2.48, "HSE06-D3(BJ)": 2.18, "rev-vdW-DF2": 1.89, "RPBE": -0.15, "ωB97M-V": 2.38}]}, {"quantity": "the energy of the whole removal from this site, in eV", "methods_and_checks": ["A model of a step in thermal atomic layer etching. Materials and reagents are varied systematically, so this pair needn't be a known or workable etch. Each value is the energy of its equation's right side less the left, so a large positive one is a very unfavourable step. What isn't in square brackets is a gas. Each gas is the one written molecule, though some would condense or form dimers, as those of Al and Ga do strongly. Plane-wave PAW DFT, with no zero-point terms. Learned potentials proposed the structures, r²SCAN+rVV10 converged them, and any other method is a single point on those. RPBE has no dispersion term, so can put a state that dispersion binds, as it does a large adsorbed molecule, far too high. This sort missed our check against the temperatures at which chlorosilanes and TiCl₄ begin to etch fluoride powders, which tests only an order. Over 17 cases, the energy of an atom's whole removal from one flat face in r²SCAN+rVV10 put 28 of 38 like pairs (74%) in the measured order, where the mark was 75% and chance gives 50%. Those cases rest on seven slabs, and no other ligand or sort of surface was tested. With two or more ligands on the atom, one search alone can miss a far lower form. "], "members": [{"member": "amorphous AlF₃", "note": "[surface] + 3 C₂H₆ → [vacancy] + Al(C₂H₅)₃ + 3 HF. Its own record lists a doubt.", "r²SCAN+rVV10": 10.66, "HSE06-D3(BJ)": 9.8, "rev-vdW-DF2": 9.68, "RPBE": 8.42, "ωB97M-V": 10.28}, {"member": "α-AlF₃(01-12) at its fivefold site", "note": "[surface] + 3 C₂H₆ → [vacancy] + Al(C₂H₅)₃ + 3 HF. In r²SCAN+rVV10 the vacancy can heal by 0.7 eV.", "r²SCAN+rVV10": 11.96, "HSE06-D3(BJ)": 11.1, "rev-vdW-DF2": 10.75, "RPBE": 9.23, "ωB97M-V": 11.54}, {"member": "α-AlF₃(01-12) at its sixfold site", "note": "[surface] + 3 C₂H₆ → [vacancy] + Al(C₂H₅)₃ + 3 HF. In r²SCAN+rVV10 the vacancy can heal by 0.8 eV.", "r²SCAN+rVV10": 12.03, "HSE06-D3(BJ)": 11.17, "rev-vdW-DF2": 10.8, "RPBE": 9.31, "ωB97M-V": 11.6}, {"member": "α-AlF₃(01-12) with one added AlF₃ unit", "note": "[surface] + 3 C₂H₆ → [vacancy] + Al(C₂H₅)₃ + 3 HF.", "r²SCAN+rVV10": 9.78, "HSE06-D3(BJ)": 9.06, "rev-vdW-DF2": 8.84, "RPBE": 7.81, "ωB97M-V": 9.4}, {"member": "α-AlF₃(11-20)", "note": "[surface] + 3 C₂H₆ → [vacancy] + Al(C₂H₅)₃ + 3 HF. In r²SCAN+rVV10 the vacancy can heal by 0.9 eV.", "r²SCAN+rVV10": 10.55, "HSE06-D3(BJ)": 9.78, "rev-vdW-DF2": 9.51, "RPBE": 8.23, "ωB97M-V": 10.13}], "agreement": {"margin": 0.03, "all methods but RPBE": {"on_each_member's_sign": {"agree": 5, "disagree": 0}, "on_each_pair's_order": {"agree": 9, "disagree": 0, "too_close_to_tell": 1}}, "all methods": {"on_each_member's_sign": {"agree": 5, "disagree": 0}, "on_each_pair's_order": {"agree": 9, "disagree": 0, "too_close_to_tell": 1}}, "HSE06-D3(BJ) against r²SCAN+rVV10": {"on_each_member's_sign": {"agree": 5, "disagree": 0}, "on_each_pair's_order": {"agree": 9, "disagree": 0, "too_close_to_tell": 1}, "mean_difference": -0.814, "mean_absolute_difference_as_percent_of_the_mean_size": 7.4, "mean_absolute_difference_in_changes_between_members_as_percent_of_their_mean_size": 6.3}, "rev-vdW-DF2 against r²SCAN+rVV10": {"on_each_member's_sign": {"agree": 5, "disagree": 0}, "on_each_pair's_order": {"agree": 10, "disagree": 0}, "mean_difference": -1.08, "mean_absolute_difference_as_percent_of_the_mean_size": 9.8, "mean_absolute_difference_in_changes_between_members_as_percent_of_their_mean_size": 13.7}, "ωB97M-V against r²SCAN+rVV10": {"on_each_member's_sign": {"agree": 5, "disagree": 0}, "on_each_pair's_order": {"agree": 10, "disagree": 0}, "mean_difference": -0.406, "mean_absolute_difference_as_percent_of_the_mean_size": 3.7, "mean_absolute_difference_in_changes_between_members_as_percent_of_their_mean_size": 2.4}, "RPBE against r²SCAN+rVV10": {"on_each_member's_sign": {"agree": 5, "disagree": 0}, "on_each_pair's_order": {"agree": 10, "disagree": 0}, "mean_difference": -2.4, "mean_absolute_difference_as_percent_of_the_mean_size": 21.8, "mean_absolute_difference_in_changes_between_members_as_percent_of_their_mean_size": 33.8}}}, {"quantity": "the energy to take up the last ligand from another reagent, in eV", "methods_and_checks": ["A model of a step in thermal atomic layer etching. Materials and reagents are varied systematically, so this pair needn't be a known or workable etch. Each value is the energy of its equation's right side less the left, so a large positive one is a very unfavourable step. What isn't in square brackets is a gas. Each gas is the one written molecule, though some would condense or form dimers, as those of Al and Ga do strongly. Plane-wave PAW DFT, with no zero-point terms. Learned potentials proposed the structures, r²SCAN+rVV10 converged them, and any other method is a single point on those. RPBE has no dispersion term, so can put a state that dispersion binds, as it does a large adsorbed molecule, far too high. This sort missed our check against the temperatures at which chlorosilanes and TiCl₄ begin to etch fluoride powders, which tests only an order. Over 17 cases, the energy of an atom's whole removal from one flat face in r²SCAN+rVV10 put 28 of 38 like pairs (74%) in the measured order, where the mark was 75% and chance gives 50%. Those cases rest on seven slabs, and no other ligand or sort of surface was tested. With two or more ligands on the atom, one search alone can miss a far lower form. "], "members": [{"member": "amorphous AlF₃", "note": "No reliable value was found."}, {"member": "α-AlF₃(01-12) at its fivefold site", "note": "No reliable value was found."}, {"member": "α-AlF₃(01-12) at its sixfold site", "note": "No reliable value was found."}, {"member": "α-AlF₃(01-12) with one added AlF₃ unit", "note": "[Al with 2 C₂H₅] + Zn(C₂H₅)₂ → [Al with 3 C₂H₅] + ZnF(C₂H₅). With 2 C₂H₅, the Al atom has moved 2.3 Å from its site. With 3 C₂H₅, the Al atom has moved 2.3 Å from its site, and is already partly removed. By DFT, the surface with 3 C₂H₅ on its Al atom and 3 F fewer is metastable by about 0.8 eV.", "r²SCAN+rVV10": 1.72, "HSE06-D3(BJ)": 1.61, "rev-vdW-DF2": 1.58, "RPBE": 1.78, "ωB97M-V": 1.69}, {"member": "α-AlF₃(11-20)", "note": "[Al with 2 C₂H₅] + Zn(C₂H₅)₂ → [Al with 3 C₂H₅] + ZnF(C₂H₅). By a learned potential, the surface with 3 C₂H₅ on its Al atom and 3 F fewer is metastable by about 1.8 eV.", "r²SCAN+rVV10": 1.39, "HSE06-D3(BJ)": 1.34, "rev-vdW-DF2": 1.31, "RPBE": 1.56, "ωB97M-V": 1.36}], "agreement": {"margin": 0.03, "all methods but RPBE": {"on_each_member's_sign": {"agree": 2, "disagree": 0}, "on_each_pair's_order": {"agree": 1, "disagree": 0}}, "all methods": {"on_each_member's_sign": {"agree": 2, "disagree": 0}, "on_each_pair's_order": {"agree": 1, "disagree": 0}}, "HSE06-D3(BJ) against r²SCAN+rVV10": {"on_each_member's_sign": {"agree": 2, "disagree": 0}, "on_each_pair's_order": {"agree": 1, "disagree": 0}, "mean_difference": -0.08, "mean_absolute_difference_as_percent_of_the_mean_size": 5.1, "mean_absolute_difference_in_changes_between_members_as_percent_of_their_mean_size": 18.2}, "rev-vdW-DF2 against r²SCAN+rVV10": {"on_each_member's_sign": {"agree": 2, "disagree": 0}, "on_each_pair's_order": {"agree": 1, "disagree": 0}, "mean_difference": -0.11, "mean_absolute_difference_as_percent_of_the_mean_size": 7.1, "mean_absolute_difference_in_changes_between_members_as_percent_of_their_mean_size": 18.2}, "ωB97M-V against r²SCAN+rVV10": {"on_each_member's_sign": {"agree": 2, "disagree": 0}, "on_each_pair's_order": {"agree": 1, "disagree": 0}, "mean_difference": -0.03, "mean_absolute_difference_as_percent_of_the_mean_size": 1.9, "mean_absolute_difference_in_changes_between_members_as_percent_of_their_mean_size": 0.0}, "RPBE against r²SCAN+rVV10": {"on_each_member's_sign": {"agree": 2, "disagree": 0}, "on_each_pair's_order": {"agree": 1, "disagree": 0}, "mean_difference": 0.115, "mean_absolute_difference_as_percent_of_the_mean_size": 7.4, "mean_absolute_difference_in_changes_between_members_as_percent_of_their_mean_size": 33.3}}}, {"quantity": "the energy of the whole removal from this site by that reagent, in eV", "methods_and_checks": ["A model of a step in thermal atomic layer etching. Materials and reagents are varied systematically, so this pair needn't be a known or workable etch. Each value is the energy of its equation's right side less the left, so a large positive one is a very unfavourable step. What isn't in square brackets is a gas. Each gas is the one written molecule, though some would condense or form dimers, as those of Al and Ga do strongly. Plane-wave PAW DFT, with no zero-point terms. Learned potentials proposed the structures, r²SCAN+rVV10 converged them, and any other method is a single point on those. RPBE has no dispersion term, so can put a state that dispersion binds, as it does a large adsorbed molecule, far too high. This sort missed our check against the temperatures at which chlorosilanes and TiCl₄ begin to etch fluoride powders, which tests only an order. Over 17 cases, the energy of an atom's whole removal from one flat face in r²SCAN+rVV10 put 28 of 38 like pairs (74%) in the measured order, where the mark was 75% and chance gives 50%. Those cases rest on seven slabs, and no other ligand or sort of surface was tested. With two or more ligands on the atom, one search alone can miss a far lower form. "], "members": [{"member": "amorphous AlF₃", "note": "[surface] + 3 Zn(C₂H₅)₂ → [vacancy] + Al(C₂H₅)₃ + 3 ZnF(C₂H₅). Its own record lists a doubt.", "r²SCAN+rVV10": 6.7, "HSE06-D3(BJ)": 6.15, "rev-vdW-DF2": 5.88, "RPBE": 4.58, "ωB97M-V": 6.49}, {"member": "α-AlF₃(01-12) at its fivefold site", "note": "[surface] + 3 Zn(C₂H₅)₂ → [vacancy] + Al(C₂H₅)₃ + 3 ZnF(C₂H₅). In r²SCAN+rVV10 the vacancy can heal by 0.7 eV.", "r²SCAN+rVV10": 8.01, "HSE06-D3(BJ)": 7.45, "rev-vdW-DF2": 6.95, "RPBE": 5.38, "ωB97M-V": 7.76}, {"member": "α-AlF₃(01-12) at its sixfold site", "note": "[surface] + 3 Zn(C₂H₅)₂ → [vacancy] + Al(C₂H₅)₃ + 3 ZnF(C₂H₅). In r²SCAN+rVV10 the vacancy can heal by 0.8 eV.", "r²SCAN+rVV10": 8.07, "HSE06-D3(BJ)": 7.52, "rev-vdW-DF2": 7.0, "RPBE": 5.47, "ωB97M-V": 7.82}, {"member": "α-AlF₃(01-12) with one added AlF₃ unit", "note": "[surface] + 3 Zn(C₂H₅)₂ → [vacancy] + Al(C₂H₅)₃ + 3 ZnF(C₂H₅).", "r²SCAN+rVV10": 5.82, "HSE06-D3(BJ)": 5.41, "rev-vdW-DF2": 5.04, "RPBE": 3.96, "ωB97M-V": 5.61}, {"member": "α-AlF₃(11-20)", "note": "[surface] + 3 Zn(C₂H₅)₂ → [vacancy] + Al(C₂H₅)₃ + 3 ZnF(C₂H₅). In r²SCAN+rVV10 the vacancy can heal by 0.9 eV.", "r²SCAN+rVV10": 6.59, "HSE06-D3(BJ)": 6.13, "rev-vdW-DF2": 5.71, "RPBE": 4.38, "ωB97M-V": 6.35}], "agreement": {"margin": 0.03, "all methods but RPBE": {"on_each_member's_sign": {"agree": 5, "disagree": 0}, "on_each_pair's_order": {"agree": 9, "disagree": 0, "too_close_to_tell": 1}}, "all methods": {"on_each_member's_sign": {"agree": 5, "disagree": 0}, "on_each_pair's_order": {"agree": 9, "disagree": 0, "too_close_to_tell": 1}}, "HSE06-D3(BJ) against r²SCAN+rVV10": {"on_each_member's_sign": {"agree": 5, "disagree": 0}, "on_each_pair's_order": {"agree": 9, "disagree": 0, "too_close_to_tell": 1}, "mean_difference": -0.506, "mean_absolute_difference_as_percent_of_the_mean_size": 7.2, "mean_absolute_difference_in_changes_between_members_as_percent_of_their_mean_size": 6.6}, "rev-vdW-DF2 against r²SCAN+rVV10": {"on_each_member's_sign": {"agree": 5, "disagree": 0}, "on_each_pair's_order": {"agree": 10, "disagree": 0}, "mean_difference": -0.922, "mean_absolute_difference_as_percent_of_the_mean_size": 13.1, "mean_absolute_difference_in_changes_between_members_as_percent_of_their_mean_size": 13.9}, "ωB97M-V against r²SCAN+rVV10": {"on_each_member's_sign": {"agree": 5, "disagree": 0}, "on_each_pair's_order": {"agree": 10, "disagree": 0}, "mean_difference": -0.232, "mean_absolute_difference_as_percent_of_the_mean_size": 3.3, "mean_absolute_difference_in_changes_between_members_as_percent_of_their_mean_size": 2.0}, "RPBE against r²SCAN+rVV10": {"on_each_member's_sign": {"agree": 5, "disagree": 0}, "on_each_pair's_order": {"agree": 10, "disagree": 0}, "mean_difference": -2.28, "mean_absolute_difference_as_percent_of_the_mean_size": 32.5, "mean_absolute_difference_in_changes_between_members_as_percent_of_their_mean_size": 34.1}}}]}